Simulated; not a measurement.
{"formula": "RuSn2", "space_group": "I4/mcm", "property": "Bader charges", "method": {"name": "r²SCAN, with Bader's analysis of the density", "program": "our DFT code", "known_error": "In our tests on over 100 crystals, our DFT code's and VASP's mean charges of an element differed by 0.01 e in the median, and by about 0.3 e at most, in perchlorates, where our DFT code's match a calculation with all the electrons."}, "notes": ["A Bader charge is not an oxidation state: in a salt it's usually smaller, and in an alloy it also counts how the atoms share the space.", "Our own script averages the atoms' charges, and gives any maximum of the density on a bond between two like atoms of a non-metal or metalloid to those atoms.", "Electrons between the atoms, as in an electride, count as an atom's unless the density has a maximum there.", "The values leave out spin–orbit coupling."], "values": {"mean_charges_e": {"Ru": -0.7, "Sn": 0.35}, "mean_basin_volumes_Å3": {"Ru": 18.4, "Sn": 20.1}}, "structure": {"cell": {"a": 6.378, "c": 5.774}, "sites": [["Ru", "4a", 0, 0, 0.25], ["Sn", "8h", 0.1632, 0.6632, 0]], "relaxed_in": "r²SCAN", "starting_structure": "a calculated one from the Materials Project"}, "ground_state": {"method": "r²SCAN", "program": "our DFT code", "energy_above_hull_meV_per_atom": 68, "magnetic_order": "none"}, "run_times": {"this_property": ["Our DFT code, r²SCAN single point with Bader charges (6 atoms, 9×9×9 k-mesh): 16 s on 4 vCPUs (AMD EPYC)."]}}